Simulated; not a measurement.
{"formula": "LiCa3OsO6", "space_group": "R-3c", "property": "vacancy", "of": {"defect": "Ca vacancy", "ends_as": "Li on Ca's site beside a vacancy of Li", "charge": 0}, "method": {"name": "r²SCAN supercell, relaxed in a fixed cell", "program": "dft", "known_error": "In 25 pure metals the vacancy's energy was 0.3 eV from the measured one on average and up to 1.1 eV off, and five vacancies other than O's in compounds with a gap were 0.2 to 1.1 eV too low; no alloy or metallic compound was checked, and of magnetic compounds only two oxides, whose O vacancies were 0.3 and 0.9 eV too high."}, "notes": ["It is in an antiferromagnetic supercell of 88 atoms that repeats every 10.7 Å.", "In the compound the chemical potential of Ca is at most its element's, and wherever it is lower, the vacancy costs less by as much.", "Only the neutral defect was calculated, though in a crystal with a gap a charged one may cost less.", "The values leave out spin–orbit coupling.", "The remaining notes are on the crystal's structure and ground state.", "With spin–orbit coupling a gap in r²SCAN is usually too narrow, so it needn't be nearer the real one than the gap without.", "The magnetic orders were compared without spin–orbit coupling, which is strong on Os, and can change which is lowest.", "r²SCAN can choose the wrong magnetic order, or give one to a crystal that really has none."], "caution": "Some of these results are doubtful; see the notes after them.", "structure": {"cell": {"a": 9.254, "c": 10.748}, "sites": [["Li", "6a", 0, 0, 0.25], ["Ca", "18e", 0.3542, 0, 0.25], ["Os", "6b", 0, 0, 0], ["O", "36f", 0.0288, 0.1847, 0.3937]], "relaxed_in": "r²SCAN", "starting_structure": "a measured one from the Crystallography Open Database"}, "values": {"formation_energy_with_its_atom_put_in_its_element_eV": 6.56, "the_same_with_no_atom_moved_eV": 7.97, "element_as": "fcc Ca (space group Fm-3m)", "change_of_net_moment_muB": 0.1}, "ground_state": {"method": "r²SCAN", "program": "dft", "energy_above_hull_meV_per_atom": 0, "magnetic_order": "antiferromagnetic"}, "notes_on_the_results": {"notes": ["Relaxing moves the nearest atoms: 8 O by between 0.08 Å inwards and 0.10 Å outwards. One Li atom moves into the empty site and leaves its own, so the defect is an antisite beside a vacancy of Li. The distances that shorten by 0.4 Å or more, to under 3.6 Å, are 1 Ca–Li from 3.49 to 3.05 Å, 1 Li–O from 3.91 to 2.13 Å, 1 Li–Os from 5.42 to 3.20 Å, 1 Ca–Li from 4.67 to 3.58 Å, 1 Li–Li from 5.64 to 3.50 Å, 1 Li–O from 4.68 to 2.73 Å and 4 more, which may include new bonds.", "The crystal's gap in r²SCAN is 1.47 eV, and the vacancy leaves 2.0 empty states in it, about 0.9 eV above the valence band, and 2.0 empty states about 0.2 eV above the valence band. Further empty levels lie down to about 0.2 eV under the conduction band.", "Many real oxides, nitrides and halides trap a hole on one or two anions beside a cation's vacancy, and a functional without exact exchange tends to spread it. So such a vacancy's empty levels may lie much deeper in the gap, and nothing here shows that it is a shallow acceptor.", "A learned potential (PET-OMat) gave DFT its first guess, and found no other low minimum by pushing the atoms around this vacancy. Four further starting structures for DFT had a new bond between two of the vacancy's anions. Those gave no clearly lower form. The potential also relaxed nearby atoms of other elements into the empty site. Only its lowest result was a further starting structure for DFT, with one Li moved in from 3.3 Å away. That led to the lowest form, in which that Li ends 0.7 Å from the site. No run began with a new bond between the anions around the site that the Li left, which might lower the form with the moved Li. A form with the site still empty could persist behind a barrier, which wasn't calculated. Such a search can miss a still lower form. Also relaxed: the same site from its first guess, 0.23 eV higher (its largest move is Li's 0.35 Å); the same site from a starting structure with bonded anions, 3.74 eV higher (its largest move is O's 1.30 Å and its shortest new contact is O–O at 1.48 Å); the same site from a starting structure with bonded anions, 3.76 eV higher (its largest move is O's 1.52 Å and its shortest new contact is O–O at 1.50 Å); the same site from a starting structure with bonded anions, 3.89 eV higher. Part of that comparison is only on the relaxation's coarser k-points.", "The remaining notes are on the crystal's structure and ground state.", "Without a U, the gap in r²SCAN of a compound with moments on an open d shell can be several times too narrow."]}, "run_times": {"this_property": ["The learned potential PET-OMat, relaxations of a supercell with a vacancy (87 atoms, 1 defect position): 78 s on 16 vCPUs (Intel Xeon).", "r²SCAN relaxation in a fixed cell, 6 runs (87 atoms, 5 k-points, spin-polarised): from 59 s (10 steps) to 2.2 min (13 steps) on 16 vCPUs (AMD EPYC), summing to 9.5 min.", "r²SCAN single point, 3 runs (spin-polarised): from 13 s (22 atoms, 108 k-points) to 2.5 min (87 atoms, 3×3×3 k-mesh) on 16 vCPUs (AMD EPYC), summing to 3.4 min.", "r²SCAN single point (22 atoms, 20 k-points, spin-polarised): 9 s on 4 vCPUs (AMD EPYC).", "r²SCAN relaxation in a fixed cell, 2 runs (5 k-points, spin-polarised): 46 s (88 atoms, 5 steps) and 20 min (87 atoms, 14 steps) on 16 vCPUs (Intel Xeon).", "r²SCAN single point, 2 runs (87 atoms, 5 k-points, spin-polarised): 6.3 to 12 min each on 4 vCPUs (Intel Xeon).", "r²SCAN single point (87 atoms, 3×3×3 k-mesh, spin-polarised): 2.8 min on 16 vCPUs (Intel Xeon).", "Together these used 11 vCPU-hours.", "Its runs, timed or not, include those on the perfect crystal, but not any shared ones behind its element's energy.", "Besides those, the learned potential PET-OMat, relaxations with an atom of another element moved into the empty site: 19 min on 16 vCPUs (AMD EPYC), for 64 vacancies at once."]}}